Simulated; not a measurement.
{"formula": "CuSbS2", "space_group": "Pnma", "property": "relaxed structure and ground state", "method": {"name": "PBE", "program": "VASP 6.6.1", "in_general": "The crystal is relaxed with density functional theory in VASP, a plane-wave PAW code, using PBE, a GGA functional, with spin. DFT starts from a learned potential's guess (PET-MAD or PET-OMat) where that lies near the starting structure, and from the starting structure too where the guess goes far. A few collinear magnetic orders are tried wherever a moment survives, and the relaxation keeps the starting symmetry unless such an order lowers it. All this is at 0 K, for perfectly ordered crystals, without zero-point energy, spin–orbit coupling, a Hubbard U or long-range dispersion forces. VASP gives the energies, forces and stresses, and our own optimiser moves the atoms and the cell, with the stress corrected for the finite cutoff."}, "values": {"volume_Å3_per_atom": 21.35, "density_g_per_cm3": 4.85, "formation_energy_eV_per_atom": -0.248, "band_gap_eV": 0.78, "least_direct_gap_eV": 0.83, "magnetic_order": "none"}, "structure": {"cell": {"a": 6.14, "b": 3.836, "c": 14.503}, "sites": [["Cu", "4c", 0.2529, 0.25, 0.1718], ["Sb", "4c", 0.2677, 0.25, 0.9364], ["S", "4c", 0.1267, 0.25, 0.3222], ["S", "4c", 0.3718, 0.25, 0.5974]], "relaxed_in": "PBE", "starting_structure": "a measured one from the Crystallography Open Database", "before_relaxation": {"space_group": "Pnma", "cell": {"a": 6.016, "b": 3.797, "c": 14.499}, "sites": [["Cu", "4c", 0.2463, 0.25, 0.1721], ["Sb", "4c", 0.2755, 0.25, 0.9364], ["S", "4c", 0.131, 0.25, 0.3213], ["S", "4c", 0.376, 0.25, 0.596]]}}, "measured": ["Measured at an unlisted temperature: a = 6.016 Å, b = 3.797 Å and c = 14.499 Å (Razmara et al., Mineralogical Magazine, 1997; COD 9009503). The relaxed volume is 3.1% larger. In the measured cell, the relaxed fractional coordinates put every atom within 0.05 Å of its measured place."], "notes_on_the_results": {"notes": ["Relaxed CuSbS₂: space group Pnma, 16 atoms in the primitive cell, 21.35 Å³ per atom, 4.85 g/cm³", "Neighbours: Cu has 4 S (1 at 2.30, 1 at 2.31 and 2 at 2.33 Å) [CuS₄ tetrahedron]. Sb has 5 S (1 at 2.48, 2 at 2.62 and 2 at 3.14 Å) [SbS₃ trigonal pyramid; 1 more S at 3.74 Å]. S1 has 2 Cu at 2.30 and 2.31 Å (112° apart) and 2 Sb at 2.62 Å. S2 has 2 Cu at 2.33 Å and 3 Sb (1 at 2.48 and 2 at 3.14 Å). The shortest Cu–Sb distance is 3.41 Å, Cu–Cu 3.82 Å and Sb–Sb 3.84 Å.", "The strongest bonds, judged by their lengths, form layers, and the shortest contact between those is Sb–S at 3.14 Å. The longer bonds between the layers would make it count as three-dimensional if all were about 0.1 Å shorter, so calling it layered says little about how firmly the layers hold.", "Formation energy: −0.248 eV per atom, from fcc Cu (space group Fm-3m), rhombohedral Sb (space group R-3m) and orthorhombic S₈ (space group Fddd).", "Magnetism: no moments survive from a start with parallel spins.", "Band gap (PBE): 0.78 eV, indirect, from Γ to a point near k = (0.5, 0.46, 0.5). The least direct gap is 0.83 eV, at a point near k = (0.13, 0, 0). Here k is in the reciprocal axes of the conventional cell."]}, "run_times": {"this_calculation": ["VASP, PBE single point, 2 runs (16 atoms): 46 s (16 k-points, spin-polarised, light settings) and 86 s (64 k-points) on 32 vCPUs (Intel Xeon).", "The learned potential PET-OMat, finite-difference Hessian to precondition DFT's relaxation, 2 runs (16 atoms): 8 s each on 4 vCPUs (AMD EPYC).", "VASP, PBE relaxation, 2 runs (16 atoms): 2.5 min (64 k-points, 2 steps) and 2.9 min (30 k-points, 4 steps) on 32 vCPUs.", "VASP, PBE single point with band energies (16 atoms, 64 k-points, bands at 147 k-points): 5.7 min on 32 vCPUs (AMD EPYC).", "Together these used 7.1 vCPU-hours."]}}